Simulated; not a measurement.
{"formula": "NaPu5Br12", "space_group": "C2/m", "property": "orbital make-up of the electronic states", "method": {"name": "r²SCAN+rVV10, with Löwdin's projections of the states", "program": "our DFT code", "known_error": "In our tests on 61 crystals, our DFT code and VASP agreed within 0.05 eV on a centre and 1 point on a share nine times in ten, but another choice of orbitals often changes a share by 10 to 60% of itself, and typically moves a centre by 0.1 eV, or by 0.3 for an early metal's d and 0.7 for a metal's p."}, "notes": ["Our DFT code projects the states on free atoms' orbitals, made orthogonal by Löwdin's method, and our own script averages over energy, so counts and shares are approximate.", "A shell's centre is the mean energy of the middle 80% of its filled states, over all its element's atoms, and its marks are the means around their 10% and 90% points. Its count includes its share of the bonds, so a formally empty shell has one too.", "Energies are from the Fermi level, and states are counted down to −12 eV, or −17 for Pu 6d and Br 4p. A shell may have gaps between its marks, so its centre is a mean and needn't be a level. Weight in a distant band can pull a mark far out, and the centre too.", "In reality the 5f states of Pu are much changed by spin–orbit coupling and by correlation, which are left out, so their figures are only a rough guide.", "Densities of states are of both spins, and are converged to about 5%, except beside narrow peaks and in dips. Those at the Fermi level are averaged over about 0.1 eV, so beside a steep edge they take in its tail.", "The rest of the states lies in shells that aren't named, such as most elements' outer s, or in no orbital, as between the atoms. Most metals' empty p shells aren't projected on, so their neighbours' counts and shares take in part of that weight.", "The d shell of Pu is wide enough to take in part of the neighbours' states, so its weight in the filled states and at the Fermi level can be too high.", "These states are calculated without spin–orbit coupling, which would split Br 4p.", "The remaining notes are on the crystal's structure and ground state.", "A partly filled 5f shell has several states in r²SCAN, and a calculation can end in one that is up to 0.1 eV per atom above the lowest, with another gap and another ranking of the magnetic orders. In our tests, r²SCAN's volumes for metals with moments on plutonium ran from 6% too small to 10% too large. In our tests, r²SCAN put plutonium's dihalides, Pu₂Cl₅ and Pu₂Br₅ 50 to 150 meV per atom below mixtures of the metal and the trihalide. That is doubtful, since a study of the phase diagram of Pu and PuCl₃ found no lower chloride (Los Alamos report LADC-5728).", "The ground state's moments on plutonium are the spins alone, without the orbital moments that spin–orbit coupling brings. The real moments on plutonium, and their order, may be quite different, and in many such metals they vanish.", "DFT can miss strong correlation in the 5f bands of plutonium, so the real states at the Fermi level may be quite different.", "Without a U, r²SCAN+rVV10 can turn an insulating oxide or halide with moments into a metal.", "r²SCAN+rVV10 can give a metal moments that are too large, or that the real one lacks, and can choose the wrong order."], "caution": "The crystal's structure or ground state is in some doubt; see the notes after the results.", "structure": {"cell": {"a": 7.609, "b": 13.127, "c": 12.42, "beta": 101.76}, "sites": [["Na", "2a", 0, 0, 0], ["Pu", "2d", 0, 0.5, 0.5], ["Pu", "4g", 0, 0.3335, 0], ["Pu", "4h", 0, 0.1669, 0.5], ["Br", "4i", 0.2096, 0, 0.6297], ["Br", "4i", 0.3772, 0, 0.1282], ["Br", "8j", 0.2102, 0.3336, 0.6299], ["Br", "8j", 0.1244, 0.1675, 0.8718]], "relaxed_in": "r²SCAN+rVV10", "starting_structure": "a calculated one from the Alexandria database"}, "values": {"filled_shells": {"Pu 6d": {"electrons_per_atom": 1.3, "centre_eV": null, "lower_mark_eV": null, "upper_mark_eV": -3.2}, "Pu 5f": {"electrons_per_atom": 5.8, "centre_eV": -0.65, "lower_mark_eV": -1.5, "upper_mark_eV": -0.1}, "Br 4p": {"electrons_per_atom": 5.3, "centre_eV": -5.15, "lower_mark_eV": -6.1, "upper_mark_eV": -4.3}}, "states_at_the_fermi_level_per_eV_per_atom": 0.66, "mean_states_per_eV_per_atom_in_ranges_from_the_fermi_level": {"−1.5 to 0 eV": 1.07, "−0.3 to 0 eV": 1.38, "0 to 0.3 eV": 0.21, "0 to 1.5 eV": 0.49}, "shares_at_the_fermi_level_percent": {"Pu 5f": 94, "Br 4p": 3, "Pu 6d": 2, "the rest": 1}, "states_at_the_fermi_level_per_eV_per_atom_of_its_element": {"Pu 6d": 0.054, "Pu 5f": 2.22, "Br 4p": 0.027}}, "ground_state": {"method": "r²SCAN+rVV10", "program": "our DFT code", "energy_above_hull_meV_per_atom": 37, "magnetic_order": "ferromagnetic", "kind_of_order_is_decided_in_this_method": false}, "notes_on_the_results": {"notes": ["Part of Pu 6d lies far down, among the s bands, which pull its lower mark down to −10.8 eV, and can pull its centre too, which comes out at −5.54 eV, so neither is given as a value.", "Within 1.5 eV of the Fermi level the density of states, per eV and atom and averaged over about 0.1 eV, is highest (2.13) at −0.95 eV. It stays above half of that from −1.13 to −0.78 eV. Unaveraged, it is under 0.002, as in a gap or a very light band, from about −3.98 to −1.28 eV.", "The remaining notes are on the crystal's structure and ground state.", "The magnetic order is undecided, since the states that were compared may fill their orbitals differently."]}, "run_times": {"this_property": ["Our DFT code, r²SCAN+rVV10 single point with density of states (18 atoms, 108 k-points, 600-point k-mesh for the density of states, spin-polarised): 9.6 min on 16 vCPUs (Intel Xeon)."]}}